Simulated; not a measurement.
{"formula": "BaO2", "space_group": "I4/mmm", "property": "quasiparticle band gap", "method": {"name": "G₀W₀ from r²SCAN, without phonons or spin–orbit coupling, but for the values that name the coupling", "program": "dft", "known_error": "In our tests on 25 oxides such as SnO₂, CaO and LaAlO₃, G₀W₀ from r²SCAN missed 12 measured band gaps by 0.4 eV on average, either way, and lay 0.3 above 13 edges of absorption."}, "notes": ["For the gap with spin–orbit coupling, each band edge is moved as the coupling moves it in r²SCAN.", "Excitons absorb light below this gap: by some tens of meV in a covalent semiconductor, by up to several tenths of an eV in an oxide, and by 1 to 4 eV where molecular ions or separate groups, such as NO₂⁻ or VO₄³⁻, hold them.", "The DFT code gives the quasiparticle levels, and our own scripts extrapolate them in plane waves and k-points and interpolate them onto a denser mesh of k-points.", "Coordinates of k are in the reciprocal axes of the conventional cell."], "caution": "Some of these results are doubtful; see the notes after them.", "values": {"band_gap_eV": 4.71, "gap_type": "direct, or nearly so", "valence_top_at": "zone-boundary point k = (0, 0, 1)", "conduction_bottom_at": "zone-boundary point k = (0, 0, 1)", "least_direct_gap_eV": 4.71, "numerical_error_eV": 0.07, "quasiparticle_weight_at_valence_top": 0.77, "quasiparticle_weight_at_conduction_bottom": 0.86, "gap_between_the_same_states_in_r²SCAN_eV": 2.69, "gap_between_the_same_states_with_bare_exchange_eV": 12.4, "band_gap_with_spin_orbit_eV": 4.71, "least_direct_gap_with_spin_orbit_eV": 4.71}, "structure": {"cell": {"a": 3.81, "c": 6.858}, "sites": [["Ba", "2a", 0, 0, 0], ["O", "4e", 0, 0, 0.3921]], "relaxed_in": "r²SCAN", "starting_structure": "a measured one from the Crystallography Open Database"}, "ground_state": {"method": "r²SCAN", "program": "dft", "energy_above_hull_meV_per_atom": 0, "band_gap_eV": 2.69, "magnetic_order": "none"}, "notes_on_the_results": {"notes": ["Other k-points, in another valley or along a flat band, lie so near an edge in energy that whether the gap is direct is too close to tell.", "On 128 k-points, with the screening and the empty bands cut off at 100 eV, G₀W₀'s gap is an unconverged 3.97 eV. Extrapolating the mesh, from 64 and 128 points, changes that by +0.01 eV. Extrapolating the basis, by runs with harder PAW files and cutoffs of up to 600 eV on a coarser mesh, changes it by +0.74 eV. The numerical error is about ±0.07 eV, mostly from the basis.", "Spin–orbit coupling changes r²SCAN's gap by under 0.02 eV.", "The remaining notes are on the crystal's structure and ground state.", "Learned potentials relaxed some other structures of this formula and put them higher, and DFT didn't calculate them, so one may still be lower."]}, "run_times": {"this_property": ["G₀W₀@r²SCAN quasiparticle energies with their ground state, 6 runs (3 atoms): from 2 s (2×2×2 k-mesh, 124 bands, 100 eV screening cutoff) to 2.3 min (2×2×2 k-mesh, 1,672 bands, 600 eV screening cutoff) on 4 vCPUs (AMD EPYC), summing to 3.7 min.", "r²SCAN+SOC single point with band energies (3 atoms, 200 k-points, with a search for the band edges): 8 s on 4 vCPUs (AMD EPYC).", "Together these used 15 vCPU-minutes."]}}